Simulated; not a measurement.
{"formula": "SrZr6O2F22", "space_group": "P6_3mc", "property": "point defect", "of": {"defect": "F vacancy", "site": ["F", "2a", 0, 0, 0.3074]}, "method": {"name": "DD-RSH-CAM supercell at one k-point, with the atoms held where r²SCAN left them after a search in PBEsol, and corrected for its size", "program": "VASP 6.6.1, with our DFT code for the band gap and the permittivities, and pydefect 0.10.1 for the correction", "known_error": "Seven anion vacancies' levels were 0.2 eV from measured ones on average."}, "notes": ["VASP then ran DD-RSH-CAM on four of the defect's structures and on the perfect cell, with the atoms held. Those are the states that were stable in r²SCAN or might become so, and the hybrid hasn't tested any other charge. The valence-band top is the perfect cell's highest level, moved by r²SCAN's step from its k-point to the true top, and the gap of 9.3 eV is DD-RSH-CAM's by our DFT code. DD-RSH-CAM's share of exact exchange falls from 100% at short range to 34% at long range, which is the inverse of the crystal's electronic permittivity, and is half way between at 0.3 Å. Where a band edge is made of d levels whose shell isn't full, DD-RSH-CAM's gap can be far too wide: by 1 to 3 eV in the monoxides from MnO to NiO (Liu et al., 2020, J. Phys.: Condens. Matter 32, 015502). In our tests it is 0.7 eV too wide in TiO₂, whose shell is empty, and in LiCoO₂, whose cobalt has no moment, it is 6.5 eV where HSE06 gives 4.2.", "The remaining notes are on the crystal's structure and ground state.", "The gap of a halide in r²SCAN is typically 25 to 35% too narrow, by our tests."], "caution": "Some of these results are doubtful; see the notes after them.", "structure": {"cell": {"a": 7.51, "c": 15.03}, "sites": [["Sr", "2b", "1/3", "2/3", 0.0069], ["Zr", "6c", 0.1731, 0.8269, 0.3751], ["Zr", "6c", 0.1791, 0.8209, 0.652], ["O", "2b", "1/3", "2/3", 0.3535], ["O", "2b", "1/3", "2/3", 0.6772], ["F", "2a", 0, 0, 0.3074], ["F", "6c", 0.1135, 0.8865, 0.118], ["F", "6c", 0.1244, 0.8756, 0.9275], ["F", "6c", 0.1971, 0.8029, 0.5148], ["F", "6c", 0.4918, 0.5082, 0.1143], ["F", "6c", 0.493, 0.507, 0.9114], ["F", "12d", 0.0019, 0.331, 0.7635]], "relaxed_in": "r²SCAN", "starting_structure": "a guess, made by putting other elements into another crystal's structure, and relaxing or resizing it with learned potentials"}, "values": {"host_band_gap_eV": 9.25, "stable_charges": [1, 0, -1], "transition_levels": [{"charges": "+1/0", "above_valence_band_eV": 7.92, "below_conduction_band_eV": 1.34}, {"charges": "0/-1", "above_valence_band_eV": 8.41, "below_conduction_band_eV": 0.84}]}, "ground_state": {"method": "r²SCAN", "program": "our DFT code", "energy_above_hull_meV_per_atom": 0, "magnetic_order": "none"}, "notes_on_the_results": {"notes": ["The perfect crystal gains by a distortion that a defect or a carrier set off in another calculation, so it is probably unstable at 0 K, and these numbers are for the undistorted form.", "Charges from +1 to −1 were calculated, in a supercell of 186 atoms whose images lie 13.0 Å apart. There, at one mean-value k-point, away from Γ, VASP relaxed eight defect structures with PBEsol, and then, with r²SCAN, the best at each charge that the defect held. A relaxation stops, often at its first step in the second functional, once it is predicted to gain under 4 meV more in the first or 8 meV in the second, and that gain is counted. One that runs out of steps may have up to 50 meV left. The size correction (after Kumagai and Oba) uses a static permittivity of 11 to 32 by axis. Of three sites it is on the one that is lowest at a charge of +1, by 0.01 and 1.38 eV in PBEsol. Its other charges were started only there, and on another site its levels may differ. Of the seven sites that F has, only three were calculated.", "As the Fermi level rises through the gap, the defect's charge goes from +1 to 0, then −1. (+1/0) lies 7.92 eV above the valence-band top and 1.34 eV below the conduction-band bottom. (0/−1) lies 8.41 eV above the valence-band top and 0.84 eV below the conduction-band bottom.", "Counting from the valence-band top, the study from r²SCAN's energies, in HSE06's gap of 6.8 eV, has (+1/0) at 5.53 eV; (0/−1) unsettled at 6.70 eV. That puts (+1/0) 1.25 eV below HSE06's conduction-band bottom. That study's energy at a charge of 0 isn't plain r²SCAN's, whose self-interaction tends to spread a carrier. The trapped electron's energy is taken from its orbital, as calculated in the same structure without that carrier.", "At a charge of +1, its 9 nearest F (at first 2.43 to 2.56 Å away) move by 0.1 to 0.3 Å inwards, and its 3 nearest Zr (at first 2.47 Å away) move about 0.15 Å outwards. At a charge of 0, with one unpaired electron and 91% of the atoms' spin on one Zr, its 9 nearest F (at first 2.43 to 2.56 Å away) move by up to 0.3 Å inwards, and its 3 nearest Zr (at first 2.47 Å away) move about 0.1 Å outwards. At a charge of −1, its 9 nearest F (at first 2.43 to 2.56 Å away) move by up to 0.3 Å inwards, and its 3 nearest Zr (at first 2.47 Å away) move about 0.1 Å outwards.", "With self-interaction taken out, the study in r²SCAN traps an electron 1.25 eV from the conduction-band bottom, at a charge of 0. Methods can differ by half an eV or more on such a carrier, even on one structure.", "In the study in r²SCAN, the last electron at a charge of −1 is bound hardly more deeply, if at all, than one that traps itself in the perfect crystal, which gains 1.08 eV with its self-interaction avoided. So it may belong or pass to the host, and that charge may not be stable."]}, "run_times": {"this_property": ["Our DFT code, r²SCAN DFPT permittivity and Born charges with their ground state (62 atoms, 18 k-points, further k-points of its own for the field's response): 79 s on 16 vCPUs (Intel Xeon).", "Our DFT code, RPA@r²SCAN dielectric matrix at one q-point with its ground state (62 atoms, 1 k-point, 3,063 empty bands, 100 eV screening cutoff): 4.8 min on 16 vCPUs (Intel Xeon).", "Our DFT code, DD-RSH-CAM single point (62 atoms, 18 k-points): 5.0 min on 32 vCPUs (Intel Xeon).", "Our DFT code, DD-RSH-CAM's screened stand-in single point with band energies (62 atoms, 18 k-points, bands at 1 k-point): 9.5 min on 32 vCPUs (Intel Xeon).", "Our DFT code, r²SCAN single point (62 atoms, 18 k-points): 38 s on 4 vCPUs (AMD EPYC).", "Our DFT code, HSE06 single point with band energies (62 atoms, 18 k-points, bands at 1 k-point): 3.6 min on 32 vCPUs (AMD EPYC).", "Our DFT code, r²SCAN single point with band energies (62 atoms, 32 k-points, bands at 4 k-points): 21 s on 16 vCPUs (AMD EPYC).", "Our DFT code, r²SCAN DFPT Γ-point phonons, permittivity and Born charges with their ground state (62 atoms, 18 k-points, further k-points of its own for the field's response): 4.3 min on 16 vCPUs (AMD EPYC).", "pydefect, finite-size charge corrections, 15 runs: 2 to 5 s each on 4 vCPUs, summing to 53 s.", "Its runs, timed or not, include those on the perfect crystal, and the semilocal search for the defect's structures."]}}